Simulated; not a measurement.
{"formula": "IrPd8Pt2", "space_group": "C2/m", "property": "Mössbauer parameters", "of": {"nucleus": "193Ir"}, "method": {"name": "r²SCAN", "program": "dft", "known_error": "These runs use the DFT code's usual PAW data, as the ground state did."}, "notes": ["The hyperfine field rests on the calculated magnetic order, leaves out its orbital and dipolar parts, which can be as large, and isn't given as a value. It has hardly been tested at this nucleus, and may be several times off.", "Spin–orbit coupling is left out, which can move the gradients at and beside Ir and Pt. In our tests it moved some heavy elements' by next to nothing, and Bi's in Bi₂Se₃ by over half.", "The gradients are those of the magnetic state, whose order, uneven filling of the orbitals or slight distortion can give a site a gradient or an asymmetry that the structure's symmetry forbids.", "The remaining notes are on the crystal's structure and ground state.", "The magnetic orders were compared without spin–orbit coupling, which is strong on Ir, and can change which is lowest.", "r²SCAN can give a metal moments that are too large, or that the real one lacks, and can choose the wrong order."], "structure": {"cell": {"a": 14.118, "b": 3.893, "c": 6.18, "beta": 105.07}, "sites": [["Ir", "2a", 0, 0, 0], ["Pd", "4i", 0.0897, 0, 0.4501], ["Pd", "4i", 0.1806, 0, 0.907], ["Pd", "4i", 0.3653, 0, 0.8218], ["Pd", "4i", 0.4549, 0, 0.269], ["Pt", "4i", 0.2729, 0, 0.3656]], "relaxed_in": "r²SCAN", "starting_structure": "a calculated one from the Alexandria database"}, "values": {"sites": {"Ir": {"isomer_shift_mm_per_s": 0.01, "quadrupole_splitting_mm_per_s": -0.33, "Vzz_1e21_V_per_m2": -2.07, "asymmetry": 0.56, "Vzz_axis": "at 44° to its shortest bond (to Pd)", "contact_hyperfine_field_T": null}}}, "ground_state": {"method": "r²SCAN", "program": "dft", "energy_above_hull_meV_per_atom": 58, "magnetic_order": "ferromagnetic"}, "notes_on_the_results": {"notes": ["The parameters are for atoms at rest. Velocities are for the γ ray of 73 keV. The splitting has the sign of eQVzz, for the ground level's tabulated quadrupole moment Q of +751 mb (Stone, IAEA, INDC(NDS)-0833, 2021).", "At Ir, a coarser mesh of k-points changes the quadrupole splitting by 0.05 mm/s.", "At Ir the calculation gives a contact hyperfine field of −29.4 T, counted as positive along the crystal's net spin moment.", "By Löwdin's projections in the DFT code, Ir's d orbitals hold 7.84 electrons, and dxy + dx²−y² − (dxz + dyz)/2 − dz² is −0.02, with z along the axis of Vzz. These counts move charge from anions to cations, so they compare only between sites with like neighbours, and to about 0.03 electron. A positive imbalance makes Vzz more positive, but uneven p orbitals, which aren't counted, often outweigh it.", "The isomer shift is against Ir metal, from the density at the nucleus by a straight line that is fitted to the measured shifts of 7 sites. So few sites make the known error itself unsure, and five of them are complex ions, which we calculated in salts of our own choice.", "The remaining notes are on the crystal's structure and ground state.", "Spin–orbit coupling takes the ground state's largest spin moment from 0.96 to 0.41 μB."]}, "run_times": {"this_property": ["r²SCAN single point with electric field gradients (11 atoms, 1,280 k-points, spin-polarised): 1.7 min on 16 vCPUs (Intel Xeon).", "r²SCAN single point with electric field gradients on a coarser k-mesh as a check (11 atoms, 600 k-points, spin-polarised): 82 s on 16 vCPUs (Intel Xeon).", "r²SCAN single point (11 atoms, 600 k-points, spin-polarised): 98 s on 16 vCPUs (Intel Xeon).", "Together these used 75 vCPU-minutes."]}}